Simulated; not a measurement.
{"film": "amorphous In–Ga–Zn oxide (In:Ga:Zn = 5:1:3)", "defect": "an oxygen vacancy", "method": "Plane-wave PAW DFT in VASP 6.6.1, with the potentials In_d, Ga_d_GW, Zn, O and H, at 450 eV, in a periodic amorphous cell of about 72 metal atoms, made self-consistent at the one k-point (¼, ¼, ¼). Each run begins with a rough one in PBEsol, which in a charged cell gives a BRMIX warning, as it starts from neutral atoms. Every run is a single point at a structure that r²SCAN relaxed in our DFT code, in a cell that a learned potential had quenched. A defect's structure is a minimum from a search about one site. It needn't be the lowest there, nor its charge the stable one. The cell has one defect for about 100 O, and a uniform background cancels any charge. Its O are matched to the perfect film's by the least movement, which also names any vacant site, and a distance from the defect is from the nearest of that site and its H. r²SCAN and LAK are meta-GGAs, and HSE06 is a screened hybrid. A hyperfine coupling, as ESR or ENDOR sees it, is between the cell's one unpaired electron and a nucleus, with the atoms at rest, scalar relativity and no spin–orbit coupling. It has an isotropic (Fermi contact) part and a dipolar one, and its principal values include both. The core's polarisation is included for O, and left out for the metals. The nuclear g-factors are 5.586 for ¹H, −0.758 for ¹⁷O, 1.231 for ¹¹⁵In, 1.344 for ⁶⁹Ga and 0.350 for ⁶⁷Zn, from PySCF's table. An atom's spin is that within its own sphere, so the atoms' spins add up to less than one, and H's small sphere holds only about 37% of a neutral H atom's. The spread is the share of the atoms over which the spin lies, by the participation ratio of their spins' sizes. The pattern's standard deviation is that in field of all the ESR lines together, resolved splittings included, from the couplings of all the cell's In, Ga and H, taken as those isotopes, over all directions, at a g of 2 and in a much greater field. It isn't one line's width, and where one nucleus gives most of it, ESR may see separate lines. In, Ga and Zn count as bonded to O within 2.65, 2.35 and 2.5 Å, and to H within 2.45, 2.2 and 2.25, and H to O within 1.3.", "film's_making": "The film is modelled by 6 cubic, periodic and stoichiometric cells of 168 atoms, with no surface and no hydrogen of their own. A learned potential cooled each from a melt, at 10 K/ps from 1,900 to 700 K, at no pressure. 2 more of this film's cells were dropped for beginning to crystallise. r²SCAN relaxed the cells to zero pressure, though a cube keeps a shear stress of about 1 GPa, and aged them: it put a vacancy (neutral, and +2) or a proton at each O, or a hydride beside each metal atom, relaxed, undid that and relaxed again, and kept any form that was over 0.04 eV lower with no O–O or metal–metal bond. A wider search can still find lower ones. A sputtered or ALD film isn't made so, and its structure may differ.", "known_errors": "Such a form is almost never the stable one, and many sites have none. Of about 2,100, 99% lay over the mean of the two neighbouring charges in HSE06, and a neutral H atom by 1.7 to 3.2 eV. In eight small radicals in r²SCAN, each element's largest principal values were on average within 3% of those of PySCF with all electrons. In another, whose spin lies in a p orbital of O, r²SCAN's isotropic part there was 50% too large, and HSE06's 4%. At a Zn with spin in its d shell, the core's term that is left out can exceed the isotropic coupling. In six defects' cells in r²SCAN, four k-points moved the largest isotropic coupling by at most 3%, though in three the gap closed, so a larger cell, which wasn't tried, might not hold the electron so. LAK's and HSE06's values are at r²SCAN's structure, and would differ at their own. No second code has repeated a film.", "lab_check": "Against the largest principal values at ten nuclei, of interstitial Zn in ZnSe, H in CaF₂, muonium in MgO and the radicals ZnH, GaO and InO, HSE06's median miss was 5%, with eight within 30%, which passes our bars of 15% and three quarters. r²SCAN's was 5%, and LAK's 6%. But the only Ga and In among them, in GaO and InO, were 46 and 68% too small in HSE06, 30 and 44% in r²SCAN, and 10 and 12% in LAK. We found no measured coupling of a vacancy, or in a film.", "series": "Hyperfine couplings: oxygen vacancies in amorphous In–Ga–Zn oxide (In:Ga:Zn = 5:1:3)", "cell": {"name": "cell 6, site 130", "atoms_with_no_defect": "In40 Ga8 Zn24 O96", "side_Å": 12.89, "film's_density_g/cm³": 6.31}, "charge": "+1", "metals_about_the_vacant_site_in_the_perfect_film": "In4", "atoms_within_4_Å_of_the_defect_or_described_below,_by_their_numbers_in_this_cell,_xyz_in_Å": "the vacant site: 0.00 0.00 0.00; In 12: 0.02 1.91 -0.69; In 38: 0.77 0.37 2.25; O 158: 1.73 -1.21 1.17; In 22: 2.09 -1.35 -0.84; In 35: -2.45 -0.23 0.93; O 103: 1.19 2.09 1.09; O 152: -1.33 -1.78 1.71; O 75: -1.35 0.87 2.44; O 135: 1.18 -0.84 -2.80; O 133: 2.96 0.59 -0.96; Zn 58: 0.56 -2.60 1.99; O 87: -0.08 1.85 -2.78; O 114: 0.72 -2.98 -1.36; O 117: -3.32 1.01 -0.42; Ga 45: -0.15 -2.19 -2.74; O 155: -1.93 -1.74 -2.42; O 140: -1.18 3.56 -0.28; O 119: 0.64 -1.22 3.59; In 15: 3.09 2.42 0.15; In 19: 1.17 3.62 2.64; In 9: -5.16 -0.02 -0.68", "about_this_form": ["In r²SCAN this form's highest filled level lies over the conduction edge or within 0.6 eV of it, so in a larger cell the band may take its electrons."], "electrons": "one more than O²⁻, OH⁻, H⁻ and H₂ need", "spin's_spread": {"r²SCAN": 0.049, "LAK": 0.042, "HSE06": 0.036}, "atom_with_the_most_spin_in_its_sphere": {"r²SCAN": "In 12", "LAK": "In 12", "HSE06": "In 12"}, "nuclei,_which_are_any_H_and_the_atoms_with_the_most_spin_or_contact_density": [{"nucleus": "¹¹⁵In of atom 12", "neighbours": "O at 2.08, 2.09, 2.15 and 2.32 Å; nearest metal Zn at 3.01 Å", "from_the_defect_Å": 2.03, "in_the_perfect_film": "O at 2.08, 2.08, 2.09, 2.14 and 2.32 Å; nearest metal Zn at 2.98 Å", "moved_from_there_Å": 0.18, "spin_in_s,_p_and_d": {"r²SCAN": "0.115 0.072 0.006", "LAK": "0.125 0.080 0.003", "HSE06": "0.138 0.072 0.008"}, "isotropic_coupling_MHz": {"r²SCAN": 3608, "LAK": 3775, "HSE06": 3918}, "principal_values_MHz": {"r²SCAN": [3533, 3534, 3756], "LAK": [3691, 3694, 3941], "HSE06": [3838, 3838, 4079]}}, {"nucleus": "¹⁷O of atom 87", "neighbours_(and_how_many_O_each_metal_has)": "Ga at 1.86 Å (4 O), In at 2.09 Å (4 O), In at 2.37 Å (6 O), In at 2.43 Å (6 O)", "from_the_defect_Å": 3.34, "in_the_perfect_film": "Ga at 1.86 Å (4 O), In at 2.08 Å (5 O), In at 2.37 Å (6 O), In at 2.39 Å (6 O)", "moved_from_there_Å": 0.07, "spin_in_s,_p_and_d": {"r²SCAN": "0.006 0.057 0.000", "LAK": "0.007 0.064 0.000", "HSE06": "0.007 0.059 0.000"}, "isotropic_coupling_MHz": {"r²SCAN": -58.3, "LAK": -61.3, "HSE06": -61.7}, "principal_values_MHz": {"r²SCAN": [-47.0, -47.2, -80.8], "LAK": [-49.7, -49.9, -84.3], "HSE06": [-49.8, -50.1, -85.2]}}, {"nucleus": "¹⁷O of atom 103", "neighbours_(and_how_many_O_each_metal_has)": "In at 2.11 Å (5 O), In at 2.14 Å (6 O), In at 2.15 Å (4 O), In at 2.17 Å (5 O)", "from_the_defect_Å": 2.64, "in_the_perfect_film": "In at 2.11 Å (5 O), In at 2.11 Å (6 O), In at 2.14 Å (5 O), In at 2.14 Å (6 O)", "moved_from_there_Å": 0.14, "spin_in_s,_p_and_d": {"r²SCAN": "0.009 0.048 0.000", "LAK": "0.009 0.052 0.000", "HSE06": "0.010 0.048 0.000"}, "isotropic_coupling_MHz": {"r²SCAN": -84, "LAK": -85, "HSE06": -93}, "principal_values_MHz": {"r²SCAN": [-75, -75, -103], "LAK": [-75, -75, -104], "HSE06": [-83, -84, -114]}}, {"nucleus": "¹¹⁵In of atom 35", "neighbours": "O at 2.03, 2.07, 2.17, 2.23 and 2.25 Å; nearest metal In at 3.01 Å", "from_the_defect_Å": 2.63, "in_the_perfect_film": "O at 2.05, 2.08, 2.19, 2.21 and 2.28 Å; nearest metal In at 3.12 Å", "moved_from_there_Å": 0.47, "spin_in_s,_p_and_d": {"r²SCAN": "0.003 0.004 0.005", "LAK": "0.001 0.003 0.006", "HSE06": "0.004 0.005 0.005"}, "isotropic_coupling_MHz": {"r²SCAN": 92, "LAK": 43, "HSE06": 97}, "principal_values_MHz": {"r²SCAN": [81, 85, 109], "LAK": [32, 36, 62], "HSE06": [85, 88, 116]}}, {"nucleus": "¹¹⁵In of atom 19", "neighbours": "O at 2.07, 2.17, 2.17, 2.17 and 2.29 Å; nearest metal Zn at 3.19 Å", "from_the_defect_Å": 4.63, "in_the_perfect_film": "O at 2.07, 2.11, 2.17, 2.19 and 2.29 Å; nearest metal Ga at 3.17 Å", "moved_from_there_Å": 0.05, "spin_in_s,_p_and_d": {"r²SCAN": "0.005 0.002 0.001", "LAK": "0.004 0.003 0.001", "HSE06": "0.005 0.003 0.001"}, "isotropic_coupling_MHz": {"r²SCAN": 158, "LAK": 127, "HSE06": 148}, "principal_values_MHz": {"r²SCAN": [154, 155, 165], "LAK": [122, 123, 134], "HSE06": [144, 145, 156]}}, {"nucleus": "¹¹⁵In of atom 9", "neighbours": "O at 2.13, 2.13, 2.17, 2.23, 2.30 and 2.51 Å; nearest metal In at 3.16 Å", "from_the_defect_Å": 5.2, "in_the_perfect_film": "O at 2.16, 2.17, 2.20, 2.22, 2.23 and 2.57 Å; nearest metal Ga at 3.27 Å", "moved_from_there_Å": 0.1, "spin_in_s,_p_and_d": {"r²SCAN": "0.004 0.001 0.000", "LAK": "0.004 0.001 0.000", "HSE06": "0.004 0.001 0.000"}, "isotropic_coupling_MHz": {"r²SCAN": 118, "LAK": 97, "HSE06": 104}, "principal_values_MHz": {"r²SCAN": [116, 116, 121], "LAK": [95, 95, 101], "HSE06": [103, 103, 108]}}], "ESR_pattern's_standard_deviation_mT": {"whole": {"r²SCAN": 371.5, "LAK": 388.1, "HSE06": 403.1}, "without_the_nucleus_that_adds_most": {"r²SCAN": 28.5, "LAK": 20.8, "HSE06": 25.8}}, "run_times": ["r²SCAN single point with spin, and hyperfine couplings, in VASP (167 atoms): 2,607 s on 16 vCPUs (AMD EPYC).", "LAK single point with spin, and hyperfine couplings, in VASP (167 atoms): 2,849 s on 16 vCPUs (AMD EPYC).", "HSE06 single point with spin, and hyperfine couplings, in VASP (167 atoms): 3,214 s on 32 vCPUs (Intel Xeon)."]}